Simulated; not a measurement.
{"formula": "Ti6PdAl", "space_group": "C2/m", "property": "magnetic ground state among collinear orders", "method": {"name": "r²SCAN", "program": "dft", "known_error": "On metals with no moment on V to Ni or in an f shell in our tests, it told rightly whether a magnet has a net moment or is an antiferromagnet in 4 of 7, gave moments to 7 of 18 that have no magnetic order, and made weak magnets' moments several times too large. Its competing phases and elements may have used any of our builds. Put on one zero, their energies agreed within 0.13 meV per atom in nine of ten, but about one magnetic run in fifty ended in another state."}, "notes": ["The moments are spins alone, and a site's is that within a sphere whose radius is about 0.4 of its atom's shortest bond.", "A label such as Ti1 counts that element's sites, in the structure's order.", "r²SCAN can give a metal moments that are too large, or that the real one lacks, and can choose the wrong order."], "caution": "Some of these results are doubtful; see the notes after them.", "structure": {"cell": {"a": 5.469, "b": 9.131, "c": 5.358, "beta": 99.55}, "sites": [["Ti", "4i", 0.252, 0, 0.4733], ["Ti", "8j", 0.1386, 0.2358, 0.7421], ["Pd", "2a", 0, 0, 0], ["Al", "2b", 0, 0.5, 0]], "relaxed_in": "r²SCAN", "starting_structure": "a calculated one from the Alexandria database"}, "values": {"magnetic_order": "antiferromagnetic", "kind_of_order_is_decided_in_this_method": false, "net_moment_μB_per_formula_unit": 0.0, "site_moments_μB": {"Ti1": [0.76, -0.76], "Ti2": [0.75, -0.75, 0.34, -0.34]}, "list_of_orders": [{"order": "spins opposed in none of the Ti1–Ti2 pairs at 2.70 Å, none of the Ti1–Ti1 pairs at 2.70 Å, all of the Ti2–Ti2 pairs at 2.74 Å, half at 2.75 Å and all at 3.39 Å", "energy_meV_per_magnetic_atom": -18.2}, {"order": "the ground state's order (spins opposed in none of the Ti1–Ti2 pairs at 2.70 Å, none of the Ti1–Ti1 pairs at 2.70 Å, all of the Ti2–Ti2 pairs at 2.74 Å, half at 2.75 Å and none at 3.39 Å)", "energy_meV_per_magnetic_atom": -16.5}, {"order": "spins opposed in all of the Ti1–Ti2 pairs at 2.70 Å, none of the Ti1–Ti1 pairs at 2.70 Å, none of the Ti2–Ti2 pairs at 2.74 Å, all at 2.75 Å and none at 3.39 Å (0.2 to 0.8 μB on Ti)", "energy_meV_per_magnetic_atom": -12.8}, {"order": "parallel spins (0.6 μB on only 1/3 of the Ti)", "energy_meV_per_magnetic_atom": 0}]}, "ground_state": {"method": "r²SCAN", "program": "dft", "energy_above_hull_meV_per_atom": 83}, "notes_on_the_results": {"notes": ["By their coarse meshes of k-points, the list's energies can be several meV off.", "The magnetic order is undecided, since the lowest states are too close to rank with confidence. One of them has a net moment of 1.5 μB per formula unit, and the values are for another. Spins are parallel out to 2.72 Å, and opposed in all of the Ti1–Ti2 pairs at 2.78 Å and in all of the Ti1–Ti1 pairs at 2.82 Å. That leaves out the Ti atoms with smaller moments. The spins form (111) layers 1.2 to 2.1 Å apart, two up and two down.", "This is the lowest state found from 15 collinear starts. The list's distances and energies, per magnetic atom, are from rougher runs with fewer k-points, on the structure relaxed from parallel spins. With the two compared states relaxed and with the full k-points, this state lies 23 meV per magnetic atom below parallel spins. The order that is lowest in the list ends 0.5 meV per magnetic atom above this one. The list leaves out further states, from −9.4 up. The atoms that count as magnetic here are 2/3 of the Ti.", "In its magnetic order, a distortion strains the crystal by up to 0.8% and shifts atoms by up to 0.03 Å, which is averaged out in the structure that is given."]}}